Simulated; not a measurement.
{"title": "Al in place of Si, by its depth in H-covered Si(001)-2×1, strained by −3.0% in its plane", "sort": "surface segregation", "process": "epitaxy on Si from the vapour, or its doping, pretreatment or contamination", "equation": "Al (deep) + Si (shallow) → Al (shallow) + Si (deep)", "surface": "H-covered Si(001)-2×1, strained by −3.0% in its plane: rows of dimers, eight to a cell. Each dangling bond bears H.", "series": [{"series": "surface segregation, as the dopant changes (crystal: Si; face: (001)-2×1; cover: H; strain: strained by −3.0% in its plane)", "what_changes": "the dopant", "here": "Al"}, {"series": "surface segregation, as the strain changes (dopant: Al; crystal: Si; face: (001)-2×1; cover: H)", "what_changes": "the strain", "here": "strained by −3.0% in its plane"}, {"series": "surface segregation, as the cover changes (dopant: Al; crystal: Si; face: (001)-2×1; strain: strained by −3.0% in its plane)", "what_changes": "the cover", "here": "H"}], "method": {"slab": "The slab has 14 atomic layers, and was built, before its strain, at the bulk's r²SCAN+rVV10 lattice constants. Its lowest two layers are held, as is the underside's ending of H. The top's reconstruction and cover were chosen, and weren't tested against others. The dopant was relaxed from the lattice's sites. No other form, such as an interstitial, was searched for. For this record DFT relaxed all but the 64 held atoms of the slab's 272 (AlSi₂₂₃H₄₈), in a periodic cell of 14.91 by 14.91 Å at 90° (2.22 nm²) that is 32.5 Å high. Any DFT that went into making the slab beforehand, as for its lattice constants, was done in our DFT code, another plane-wave PAW code.", "dft": "Plane-wave PAW DFT in VASP 6.6.1, with a cutoff of 500 eV, the single k-point (0.25, 0.25), Gaussian smearing of 0.02 eV and a dipole correction. Each gas is one molecule in a box, at the same cutoff. The PAW datasets are VASP's Al, H_GW and Si, whose projectors are applied in real space on slabs. Structures were converged on r²SCAN+rVV10's own forces, to 0.03 eV/Å unless a doubt says otherwise, by our optimiser, in which a learned potential only chooses the next point. Each energy is then a single point from a fresh start, with its total moment held at a whole number. Where a closed shell on a slab had orbitals that polarise easily, or a narrow gap, a start with opposed moments was tried too, and a triplet if that won, if the gap was narrow or, in r²SCAN+rVV10, if one atom had filled and empty levels close together. A molecule with a small gap was tried at other total moments. Other methods began from r²SCAN+rVV10's moments, and on a slab kept an open shell's total. The lowest state is given, and that search can miss a lower one. The values in HSE06-D3(BJ), rev-vdW-DF2 and RPBE are such single points on r²SCAN+rVV10's structures, and not those methods' own minima or saddles. RPBE has no dispersion term, so can put a state that dispersion binds, as it does a large adsorbed molecule, far too high. Short launches in RPBE start each run, seed its spins, and print the charges of r²SCAN+rVV10's orbitals, which they then hold still. Their energies and forces, of which VASP can warn, aren't used.", "search": "Each slab was relaxed by DFT from the built lattice, with no search for rebuilt forms, so a lower form may exist."}, "known_errors": ["This sort of step missed our check against measurements. Against 6 measured segregation enthalpies on Si(001) and Ge(001), r²SCAN+rVV10 was off by 0.29 eV on average (53% of their mean size), and too low in 4. On the same structures the error was 0.30 eV (53%) in HSE06-D3(BJ), 0.26 eV (47%) in rev-vdW-DF2, 0.28 eV (51%) in RPBE. Of 9 differences over 0.3 eV between those cases, r²SCAN+rVV10 had the right sign in 8, and was off by 0.39 eV (72%) on average. The references are all one laboratory's, from growth that may not have reached equilibrium, and no compound was checked. These checks, and any counts of repeated searches, are from calculations in our DFT code, another code. On our DFT code's structures for 81 cases, VASP's barriers and energies differed from that code's by a mean 0.016 eV in r²SCAN+rVV10 (1.4% of their mean size), by 0.009 eV or less in HSE06-D3(BJ) and RPBE (under 1%), and by 0.031 eV in rev-vdW-DF2 (3%). In the 38 quickest of 64 cases that were repeated whole, r²SCAN+rVV10's values differed by a median 0.013 eV (1%). But three of those searches ended with another path or site, and had values up to fourfold, or 1.5 eV, apart.", "In our DFT code, a finer k-mesh moved barriers and reaction energies by under 0.01 eV on average (under 1%), and by 0.17 eV at most.", "Segregation energies can depend more on the k-mesh than that average, where the dopant gives a carrier. A dopant can also give its carrier to the surface's own states, and its energy then needn't have levelled off by the deep reference's layer. Those tests were in our DFT code.", "Energies are electronic ones, extrapolated to no smearing, with no zero-point, thermal or entropy terms and no spin–orbit coupling. They hold for this slab and coverage, and the slab's size wasn't varied for this case."], "values": [{"quantity": "segregation energy to the top atomic layer", "definition": "The neutral slab's energy with the Al atom there, less that with it in the ninth atomic layer, so it's negative where the shallower site is favoured. There is one Al atom to 222 Å² of the face, so neither state is the dilute bulk's. In a covered site the Al atom starts bonded to that site's H.", "eV": {"r²SCAN+rVV10": -0.25, "HSE06-D3(BJ)": -0.3, "rev-vdW-DF2": -0.27, "RPBE": -0.24}, "agreement": "The slab's 3 methods with dispersion agree on the sign, and span 0.05 eV, or 20% of r²SCAN+rVV10's value. RPBE, without dispersion, has the same sign as r²SCAN+rVV10."}, {"quantity": "segregation energy to the second atomic layer", "definition": "As for the value before, at this site.", "eV": {"r²SCAN+rVV10": -0.03, "HSE06-D3(BJ)": null, "rev-vdW-DF2": -0.04, "RPBE": -0.03}, "agreement": "The slab's 2 methods with dispersion agree on the sign, and span 0.01 eV."}, {"quantity": "segregation energy to the third atomic layer (between the dimer rows)", "definition": "As for the value before, at this site.", "eV": {"r²SCAN+rVV10": -0.26, "HSE06-D3(BJ)": -0.27, "rev-vdW-DF2": -0.24, "RPBE": -0.25}, "agreement": "The slab's 3 methods with dispersion agree on the sign, and span 0.03 eV, or 12% of r²SCAN+rVV10's value. RPBE, without dispersion, has the same sign as r²SCAN+rVV10."}, {"quantity": "segregation energy to the third atomic layer (under a dimer row)", "definition": "As for the value before, at this site.", "eV": {"r²SCAN+rVV10": 0.14, "HSE06-D3(BJ)": 0.12, "rev-vdW-DF2": 0.14, "RPBE": 0.13}, "agreement": "The slab's 3 methods with dispersion agree on the sign, and span 0.02 eV, or 14% of r²SCAN+rVV10's value. RPBE, without dispersion, has the same sign as r²SCAN+rVV10."}, {"quantity": "segregation energy to the fourth atomic layer (between the dimer rows)", "definition": "As for the value before, at this site.", "eV": {"r²SCAN+rVV10": -0.14, "HSE06-D3(BJ)": -0.14, "rev-vdW-DF2": -0.13, "RPBE": -0.15}, "agreement": "The slab's 3 methods with dispersion agree on the sign, and span 0.01 eV, or 7% of r²SCAN+rVV10's value. RPBE, without dispersion, has the same sign as r²SCAN+rVV10."}, {"quantity": "segregation energy to the fourth atomic layer (under a dimer row)", "definition": "As for the value before, at this site.", "eV": {"r²SCAN+rVV10": 0.2, "HSE06-D3(BJ)": 0.19, "rev-vdW-DF2": 0.18, "RPBE": 0.17}, "agreement": "The slab's 3 methods with dispersion agree on the sign, and span 0.02 eV, or 10% of r²SCAN+rVV10's value. RPBE, without dispersion, has the same sign as r²SCAN+rVV10."}, {"quantity": "segregation energy to the sixth atomic layer", "definition": "As for the value before, at this site.", "eV": {"r²SCAN+rVV10": 0.0, "HSE06-D3(BJ)": 0.01, "rev-vdW-DF2": 0.0, "RPBE": -0.01}, "agreement": "The slab's 3 methods with dispersion span 0.01 eV."}, {"quantity": "segregation energy to the top atomic layer, with that site's H gone to the gas as ½ H₂", "definition": "The energy of the slab with a bare Al atom in its top layer and of half a H₂ molecule, less that of the wholly covered slab with the Al atom in the ninth atomic layer.", "eV": {"r²SCAN+rVV10": -0.1, "HSE06-D3(BJ)": -0.35, "rev-vdW-DF2": -0.07, "RPBE": -0.09}, "agreement": "The slab's 3 methods with dispersion agree on the sign, and span 0.28 eV. RPBE, without dispersion, has the same sign as r²SCAN+rVV10."}], "notes": ["HSE06-D3(BJ) gave no energy for the state “Al in the second atomic layer”. Its calculation crashed, or ran out of time or memory.", "HSE06-D3(BJ)'s values, and any that build on them, are less sure for the state “Al in the top atomic layer”, the state “Al in the third atomic layer (between the dimer rows)”, the state “Al in the third atomic layer (under a dimer row)”, the state “Al in the fourth atomic layer (between the dimer rows)”, the state “Al in the fourth atomic layer (under a dimer row)”, the state “Al in the sixth atomic layer” and the state “Al in the ninth atomic layer”, where r²SCAN+rVV10's gap is under 0.3 eV, since exact exchange on so few k-points can open a false gap.", "HSE06-D3(BJ)'s exact exchange is on VASP's coarser grid (PRECFOCK = Fast). "], "states": {"about": "All of these are r²SCAN+rVV10's, unless a key names another method. An atom's number is its place in the cell, and a bonded neighbour is any atom within about 1.3 times the sum of the covalent radii, which at a saddle can be a mere contact. An atom's moment is that within its Voronoi cell. A slab's gap and edges are those of the whole thin slab at its k-points, surface states and underside included, so they aren't the material's own. Those points omit Γ, so they can overstate even the slab's gap, and serve only to compare states. Where a molecule has no bound empty level, its LUMO is a state of its box. The dipole is the whole cell's, and is positive where its positive end is on top. Bader's charges are left out where their basins were doubtful, and on a slab with covalent bonds between like atoms, where their signs can mislead. Hirshfeld's are on another scale, and are usually several times smaller. ", "each": [{"state": "Al in the top atomic layer", "formula": "AlSi₂₂₃H₄₈", "forms_relaxed_by_dft": 1, "bonded_neighbours_Å": {"Al11": "H271 1.59, Si12 2.50, Si23 2.51, Si27 2.51"}, "hirshfeld_charges_e": {"Al11": 0.16}, "moments_muB": {"cell": 1.0, "Si23": 0.15, "Si27": 0.15, "Al11": 0.11}, "gap_eV": {"r²SCAN+rVV10": 0.23, "HSE06-D3(BJ)": 0.46}, "band_edges_from_the_vacuum_eV": {"r²SCAN+rVV10": {"highest_filled": -5.02, "lowest_empty": -4.79}, "HSE06-D3(BJ)": {"highest_filled": -5.24, "lowest_empty": -4.79}}, "dipole_e_Å": 0.08, "positions_Å": "Al11 8.16 7.46 25.28; Si12 10.65 7.46 25.03; Si23 7.54 5.66 23.64; Si27 7.54 9.26 23.64; H271 7.44 7.46 26.69"}, {"state": "Al in the second atomic layer", "formula": "AlSi₂₂₃H₄₈", "forms_relaxed_by_dft": 1, "bonded_neighbours_Å": {"Al23": "Si38 2.40, Si39 2.43, Si7 2.45, Si11 2.45"}, "hirshfeld_charges_e": {"Al23": 0.07}, "moments_muB": {"cell": 1.0, "Si11": 0.12, "Si7": 0.12}, "gap_eV": {"r²SCAN+rVV10": 0.09}, "dipole_e_Å": 0.21, "positions_Å": "Si7 8.22 3.64 25.10; Si11 8.21 7.55 25.11; Al23 7.49 5.60 23.81; Si38 5.55 5.60 22.39; Si39 9.28 5.59 22.18"}, {"state": "Al in the third atomic layer (between the dimer rows)", "formula": "AlSi₂₂₃H₄₈", "forms_relaxed_by_dft": 1, "bonded_neighbours_Å": {"Al38": "Si22 2.39, Si23 2.39, Si54 2.46, Si58 2.46"}, "hirshfeld_charges_e": {"Al38": 0.07}, "moments_muB": {"cell": 1.0, "Si58": 0.11, "Si54": 0.11}, "gap_eV": {"r²SCAN+rVV10": 0.14, "HSE06-D3(BJ)": 0.32}, "band_edges_from_the_vacuum_eV": {"r²SCAN+rVV10": {"highest_filled": -4.93, "lowest_empty": -4.79}, "HSE06-D3(BJ)": {"highest_filled": -5.17, "lowest_empty": -4.86}}, "dipole_e_Å": 0.12, "positions_Å": "Si22 3.58 5.60 23.78; Si23 7.61 5.59 23.78; Al38 5.59 5.59 22.50; Si54 5.59 3.72 20.90; Si58 5.59 7.46 20.90"}, {"state": "Al in the third atomic layer (under a dimer row)", "formula": "AlSi₂₂₃H₄₈", "forms_relaxed_by_dft": 1, "bonded_neighbours_Å": {"Al39": "Si24 2.40, Si23 2.40, Si55 2.42, Si59 2.43"}, "hirshfeld_charges_e": {"Al39": 0.06}, "moments_muB": {"cell": 1.0}, "gap_eV": {"r²SCAN+rVV10": 0.15, "HSE06-D3(BJ)": 0.35}, "band_edges_from_the_vacuum_eV": {"r²SCAN+rVV10": {"highest_filled": -4.98, "lowest_empty": -4.83}, "HSE06-D3(BJ)": {"highest_filled": -5.2, "lowest_empty": -4.85}}, "dipole_e_Å": 0.04, "positions_Å": "Si23 7.47 5.60 23.80; Si24 11.17 5.59 23.80; Al39 9.32 5.59 22.26; Si55 9.32 3.72 20.72; Si59 9.32 7.47 20.72"}, {"state": "Al in the fourth atomic layer (between the dimer rows)", "formula": "AlSi₂₂₃H₄₈", "forms_relaxed_by_dft": 1, "bonded_neighbours_Å": {"Al58": "Si75 2.40, Si74 2.40, Si38 2.44, Si42 2.44"}, "hirshfeld_charges_e": {"Al58": 0.06}, "moments_muB": {"cell": 1.0}, "gap_eV": {"r²SCAN+rVV10": 0.08, "HSE06-D3(BJ)": 0.22}, "band_edges_from_the_vacuum_eV": {"HSE06-D3(BJ)": {"highest_filled": -5.03, "lowest_empty": -4.81}}, "dipole_e_Å": 0.24, "positions_Å": "Si38 5.60 5.55 22.50; Si42 5.58 9.35 22.50; Al58 5.59 7.45 20.97; Si74 3.74 7.46 19.45; Si75 7.44 7.44 19.45"}, {"state": "Al in the fourth atomic layer (under a dimer row)", "formula": "AlSi₂₂₃H₄₈", "forms_relaxed_by_dft": 1, "bonded_neighbours_Å": {"Al59": "Si75 2.36, Si76 2.36, Si39 2.40, Si43 2.40"}, "hirshfeld_charges_e": {"Al59": 0.04}, "moments_muB": {"cell": 1.0}, "gap_eV": {"r²SCAN+rVV10": 0.09, "HSE06-D3(BJ)": 0.21}, "band_edges_from_the_vacuum_eV": {"HSE06-D3(BJ)": {"highest_filled": -5.06, "lowest_empty": -4.85}}, "dipole_e_Å": 0.16, "positions_Å": "Si39 9.34 5.55 22.24; Si43 9.30 9.36 22.24; Al59 9.32 7.46 20.76; Si75 7.35 7.47 19.45; Si76 11.29 7.44 19.45"}, {"state": "Al in the sixth atomic layer", "formula": "AlSi₂₂₃H₄₈", "forms_relaxed_by_dft": 1, "bonded_neighbours_Å": {"Al87": "Si102 2.38, Si103 2.39, Si71 2.40, Si75 2.40"}, "hirshfeld_charges_e": {"Al87": 0.05}, "moments_muB": {"cell": 1.0}, "gap_eV": {"r²SCAN+rVV10": 0.08, "HSE06-D3(BJ)": 0.17}, "band_edges_from_the_vacuum_eV": {"HSE06-D3(BJ)": {"highest_filled": -4.98, "lowest_empty": -4.81}}, "dipole_e_Å": 0.23, "positions_Å": "Si71 7.42 3.69 19.56; Si75 7.38 7.50 19.56; Al87 7.42 5.59 18.09; Si102 5.55 5.62 16.62; Si103 9.36 5.58 16.69"}, {"state": "Al in the ninth atomic layer", "formula": "AlSi₂₂₃H₄₈", "forms_relaxed_by_dft": 1, "bonded_neighbours_Å": {"Al139": "Si122 2.38, Si123 2.39, Si151 2.40, Si155 2.41"}, "hirshfeld_charges_e": {"Al139": 0.05}, "moments_muB": {"cell": 1.0}, "gap_eV": {"r²SCAN+rVV10": 0.08, "HSE06-D3(BJ)": 0.19}, "band_edges_from_the_vacuum_eV": {"HSE06-D3(BJ)": {"highest_filled": -5.01, "lowest_empty": -4.82}}, "dipole_e_Å": 0.26, "positions_Å": "Si122 5.54 7.48 15.35; Si123 9.37 7.44 15.41; Al139 7.47 7.45 13.96; Si151 7.48 5.56 12.48; Si155 7.45 9.36 12.49"}, {"state": "Al in the top atomic layer, without that site's H", "formula": "AlSi₂₂₃H₄₇", "forms_relaxed_by_dft": 1, "bonded_neighbours_Å": {"Al11": "Si23 2.36, Si27 2.37, Si12 2.45"}, "hirshfeld_charges_e": {"Al11": 0.2}, "gap_eV": {"r²SCAN+rVV10": 1.11, "HSE06-D3(BJ)": 1.53}, "band_edges_from_the_vacuum_eV": {"r²SCAN+rVV10": {"highest_filled": -4.8, "lowest_empty": -3.69}, "HSE06-D3(BJ)": {"highest_filled": -5.02, "lowest_empty": -3.5}}, "dipole_e_Å": 0.36, "positions_Å": "Al11 8.33 7.46 24.70; Si12 10.76 7.46 25.00; Si23 7.48 5.50 23.67; Si27 7.48 9.41 23.67"}, {"state": "H₂ in the gas", "formula": "H₂", "bonded_neighbours_Å": {"H1": "H2 0.74"}, "hirshfeld_charges_e": {"H1": 0.0}, "homo_lumo_gap_eV": {"r²SCAN+rVV10": 10.86, "HSE06-D3(BJ)": 11.46}}]}, "run_times": ["r²SCAN+rVV10 relaxation in VASP, with the learned potential PET-MAD choosing the steps, 9 runs (271 to 272 atoms): 1,740 to 18,296 s each on 32 vCPUs (AMD EPYC, Intel Xeon).", "r²SCAN+rVV10 single point in VASP, after a rough start in RPBE, 9 runs (271 to 272 atoms): 1,123 to 6,967 s each on 32 vCPUs (AMD EPYC, Intel Xeon).", "r²SCAN+rVV10 relaxation of a molecule in VASP, with the learned potential PET-MAD choosing the steps (2 atoms): 67 s on 8 vCPUs (AMD EPYC).", "r²SCAN+rVV10 single point of a molecule in VASP, after a rough start in RPBE (2 atoms): 107 s on 8 vCPUs (Intel Xeon).", "rev-vdW-DF2 single point in VASP, after a rough start in RPBE, 9 runs (271 to 272 atoms): 1,047 to 4,797 s each on 32 vCPUs (AMD EPYC, Intel Xeon).", "RPBE single point in VASP, after a rough start in RPBE, 9 runs (271 to 272 atoms): 402 to 5,092 s each on 32 vCPUs (AMD EPYC, Intel Xeon).", "HSE06-D3(BJ) single point in VASP, after a rough start in RPBE, 8 runs (271 to 272 atoms): 7,275 to 43,580 s each on 32 vCPUs (AMD EPYC, Intel Xeon).", "a single point in VASP, with no result as it passed its time limit, 2 runs: 54,004 s each on 32 vCPUs (AMD EPYC, Intel Xeon).", "rev-vdW-DF2 single point of a molecule in VASP, after a rough start in RPBE (2 atoms): 34 s on 8 vCPUs (AMD EPYC).", "RPBE single point of a molecule in VASP, after a rough start in RPBE (2 atoms): 19 s on 8 vCPUs (AMD EPYC).", "HSE06-D3(BJ) single point of a molecule in VASP, after a rough start in RPBE (2 atoms): 26 s on 8 vCPUs (AMD EPYC)."]}